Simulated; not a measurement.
{"formula": "Fe2NiAu", "space_group": "P4mm", "property": "magnetic ground state among collinear orders", "method": {"name": "r²SCAN", "program": "dft", "known_error": "On metals of V to Ni other than oxides and halides in our tests, it told rightly whether a magnet has a net moment or is an antiferromagnet in 82 of 96, made strong magnets' net moments 14% too large on average, and gave moments to 13 of 22 that have no magnetic order. Its competing phases and elements may have used any of our builds. Put on one zero, their energies agreed within 0.13 meV per atom in nine of ten, but about one magnetic run in fifty ended in another state."}, "notes": ["The moments are spins alone, and a site's is that within a sphere whose radius is about 0.4 of its atom's shortest bond.", "A label such as Fe1 counts that element's sites, in the structure's order.", "The values with spin–orbit coupling rest on a further run, with no atom moved and the spins started along c. All the others leave it out.", "Moments that are too large can reverse the polarisation's sign, as they do in iron.", "r²SCAN puts the magnetic metals Cr, Fe and Co too low in energy beside many of their compounds, so one that has been made can seem unstable, most of all where that element is among its competing phases.", "In our tests r²SCAN made most magnetic metals' net moments too large, a few by over half. A weak moment can be several times too large, and even a large one may not be real."], "caution": "Some of these results are doubtful; see the notes after them.", "values": {"magnetic_order": "ferromagnetic", "kind_of_order_is_decided_in_this_method": true, "net_moment_μB_per_formula_unit": 6.58, "magnetisation_T": 1.46, "site_moments_μB": {"Fe1": 3.1, "Fe2": 2.98, "Ni": 0.73, "Au": 0.05}, "spin_polarisation_at_fermi_level_percent": -54, "with_spin_orbit": {"sizes_of_spin_moments_μB": {"Fe": {"from": 2.97, "to": 3.1}, "Ni": 0.72}, "net_spin_moment_μB_per_formula_unit": 6.57}, "without_it_on_the_same_k_points": {"sizes_of_spin_moments_μB": {"Fe": {"from": 2.98, "to": 3.1}, "Ni": 0.73}, "net_spin_moment_μB_per_formula_unit": 6.58}, "list_of_orders": [{"order": "parallel spins", "energy_meV_per_magnetic_atom": 0}, {"order": "spins opposed in none of the Fe1–Fe2 pairs at 2.51 Å, none of the Fe1–Fe1 pairs at 2.98 Å and all of the Fe1–Fe2 pairs at 4.98 Å", "energy_meV_per_magnetic_atom": 16.5}, {"order": "spins opposed in 1/4 of the Fe1–Fe2 pairs at 2.51 Å, half of the Fe1–Fe1 pairs at 2.98 Å and 1/4 of the Fe1–Fe2 pairs at 4.98 Å", "energy_meV_per_magnetic_atom": 135}, {"order": "spins opposed in all of the Fe1–Fe2 pairs at 2.51 Å, none of the Fe1–Fe1 pairs at 2.98 Å and none of the Fe1–Fe2 pairs at 4.98 Å", "energy_meV_per_magnetic_atom": 260}]}, "structure": {"cell": {"a": 2.984, "c": 5.876}, "sites": [["Fe", "1a", 0, 0, 0], ["Fe", "1b", 0.5, 0.5, 0.2309], ["Ni", "1a", 0, 0, 0.4359], ["Au", "1b", 0.5, 0.5, 0.7175]], "relaxed_in": "r²SCAN", "starting_structure": "a calculated one from the Alexandria database"}, "ground_state": {"method": "r²SCAN", "program": "dft", "energy_above_hull_meV_per_atom": 77}, "notes_on_the_results": {"notes": ["By their coarse meshes of k-points, the list's energies can be several meV off.", "The polarisation is averaged over about 0.1 eV, and is negative since it favours the minority spin.", "This is the lowest state found from 13 collinear starts. The list's distances and energies, per Fe or Ni atom, are from rougher runs with fewer k-points, on the structure relaxed from parallel spins. With the full k-points, and relaxed only where that promised a gain, the best other state lies 16.7 meV per Fe or Ni atom higher. The list leaves out further states, from +167 up."]}}